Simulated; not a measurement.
{"fragment": "Sc(Me-amd)Cp", "formula": "ScC9H14N2", "abbreviations": {"Me-amd": "N,N'-dimethylacetamidinate, C4H9N2", "Cp": "cyclopentadienyl, C5H5"}, "face": "ScSi(010)", "about": "Part of a network of reactions for the thermal atomic layer deposition of ScSi on itself. The slab was cut from the crystal at rev-vdW-DF2's lattice (a = 3.975, b = 9.870, c = 3.658 Å), and is 7.6 Å thick, with its lowest 50% of atoms held and Sc and Si outermost. In rev-vdW-DF2 it had the lowest surface energy of 26 endings of 9 low-index faces that aren't polar, each in its smallest cell, at chemical potentials midway between those of the film's equilibria with its two neighbouring solids. In rev-vdW-DF2's tests of this slab with Cl, CO and an adatom, a finer k-mesh than the energies' moved an energy of adsorption by up to 0.01 eV (0.6%), a wider cell (where the site was the same) by 0.007 eV (0.3%), and more held layers by 0.02 eV (1.1%), where the percentages are of those energies' mean size. Its low work function can bring the program's warning of density in the vacuum, but 7.5 Å more vacuum moved the energies of HN(CH₃)₂, CH₃ and Br by at most 0.001 eV (0.1% of their binding).", "method": "Plane-wave PAW DFT. rev-vdW-DF2 made the structures and vibrations, from starts that learned potentials proposed, and r²SCAN+rVV10, optB88-vdW and RPBE are single points on those structures. optB88-vdW is close kin to rev-vdW-DF2, so their agreement shows little, and RPBE has no dispersion, so it binds large fragments too weakly. A star marks what is adsorbed. Each fragment is alone in its cell on a clean face, where a film that grows is crowded and rough. Energies are electronic, with no zero-point energy unless they say so. The slab is Sc44Si44, with its lowest 44 atoms held, in a cell of 1.60 nm² by 25 Å, with a dipole correction. Its k-mesh is 2×2 shifted for structures and 2×2 shifted for energies, which are extrapolated from a Gaussian smearing of 0.2 eV. Each energy had a search for lower electronic states. rev-vdW-DF2's also tested for a magnet, and the other methods have spin only where it found one. Free molecules and solids were relaxed in rev-vdW-DF2 too, in cells and meshes of their own, and each method has one cutoff for them and the slab. Atoms count as bonded within 1.22 times the sum of their covalent radii plus 0.1 Å, and hollows of different stacking aren't told apart. Wavenumbers are with the slab held still, so by the reduced mass the stretch of a bond to one of its atoms is too low, by up to about half where that atom is much the lighter.", "search": "The learned potential PET-MAD relaxed 112 starts, which were made by docking it at random sites. It then tried 96 changes to the lowest. Another learned potential relaxed 144 more starts. DFT relaxed 4 of the proposed structures.", "known_errors": ["Against 9 binding energies of H, O and small molecules on Ru, Rh and Ir, derived from measurements, the mean absolute error was 0.33 eV (29% of the mean size) in rev-vdW-DF2, 0.49 (43%) in r²SCAN+rVV10, 0.33 (29%) in optB88-vdW and 0.29 (25%) in RPBE. In rev-vdW-DF2, all of them were too strong. RPBE's error is mostly that of NH₃ and two alkanes, which it binds too weakly or not at all. In rev-vdW-DF2, 7 differences between them of over 0.2 eV (0.61 on average) were 25% off, and 100% had the right sign. So rev-vdW-DF2 missed our pass mark (0.2 eV and 25%, with differences under 50% off and 85% right in sign). Trends between faces are barely tested. No measured case had a halogen, a precursor or a large ligand, or was on Mo or a compound.", "In all 26 whole reactions that were checked against tabulated enthalpies (of metal halides, carbonyls and RuO₄), all four methods put the way from the gaseous precursor to the film too far uphill, by a mean 1.6 to 1.9 eV a molecule (47% to 57% of the mean size). Their spread doesn't show this error, and how it's shared among the steps is unknown.", "A random 75 early fragments were searched again, about three times as hard and from another seed. In rev-vdW-DF2 that found a state over 0.1 eV lower (3% of a mean formation energy) in 6 of them, by at most 0.8 eV. The larger ones among them had had about 50 to 65 starts on PET-MAD, where later ones have 112."], "first_starts_that_became_something_else_on_PET-MAD": {"ScH(cyclo[CCHCHCHCH])(Me-amd)*": 2}, "formation_energy_eV": {"reaction": "Sc(solid) + 9 CH4(g) + 2 NH3(g) → Sc(Me-amd)(Cp)* + 14 H2(g)", "rev-vdW-DF2": 5.13, "r²SCAN+rVV10": 6.27, "optB88-vdW": 4.82, "RPBE": 8.68, "range": "3.86 eV, 62% of their mean size (1.45 eV without RPBE)", "signs": "agree"}, "in_rev-vdW-DF2": {"bonded": "Sc to 4 Sc and 1 Si; N to 1 Sc (×2)", "bonds_to_the_slab_Å": {"Sc1–Si(s)": [2.59], "Sc1–Sc(s)": [3.27, 3.27, 3.4, 3.4], "N6–Sc(s)": [2.22], "N12–Sc(s)": [2.22]}, "own_bonds_Å": {"Sc1–N6": 2.28, "C2–N6": 1.46, "Sc1–C7": 2.38, "N6–C7": 1.37, "C7–C8": 1.5, "Sc1–N12": 2.28, "C7–N12": 1.37, "N12–C13": 1.46, "Sc1–C17": 2.45, "Sc1–C19": 2.46, "C17–C19": 1.42, "Sc1–C21": 2.47, "C19–C21": 1.42, "Sc1–C23": 2.47, "C21–C23": 1.44, "Sc1–C25": 2.46, "C17–C25": 1.42, "C23–C25": 1.42}, "bader_charge_e": -0.5, "bader_charges_e": {"Sc1": 1.44, "C2": 0.31, "N6": -1.24, "C7": 0.76, "C8": 0.03, "N12": -1.24, "C13": 0.31, "C17": -0.15, "C19": -0.15, "C21": -0.25, "C23": -0.24, "C25": -0.15}, "work_function_eV": {"clean": 2.94, "with_it": 2.61}, "d_band_centre_of_the_bonded_atoms_when_clean_eV": 1.38, "largest_move_of_a_slab_atom_Å": 0.14, "wavenumbers_cm-1": "42 66 73 84 92 101 105 109 125 141 164 190 192 246 251 260 266 297 305 318 366 376 428 505 574 592 596 729 744 748 800 809 821 871 917 932 945 965 977 1013 1022 1038 1071 1075 1086 1105 1130 1142 1203 1319 1321 1336 1342 1349 1387 1389 1393 1398 1409 1413 1435 1440 1455 1460 2863 2865 2871 2908 2909 2926 2938 2945 2947 3008 3051 3112 3121 3133", "poses_and_their_eV_above_it_on_the_structures_mesh": [["Sc to 4 Sc and 1 Si; N to 1 Sc (×2)", 0.0], ["Sc to 4 Sc and 1 Si; N to 1 Sc (×2)", 0.28], ["Sc to 4 Sc and 1 Si; N to 1 Sc (×2); C to 2 Sc", 0.32]], "structure_Å": "Sc1 0.00 0.00 2.08; C2 -0.72 -3.14 2.97; H3 -1.56 -3.37 2.30; H4 -0.25 -4.10 3.27; H5 -1.16 -2.66 3.87; N6 0.21 -2.26 2.26; C7 1.30 -1.78 2.96; C8 1.69 -2.33 4.30; H9 2.32 -3.22 4.16; H10 2.26 -1.60 4.89; H11 0.82 -2.63 4.89; N12 2.08 -0.90 2.27; C13 3.21 -0.28 2.98; H14 3.69 0.45 2.30; H15 3.98 -1.02 3.26; H16 2.89 0.28 3.87; C17 -0.54 0.71 4.36; H18 -0.14 0.14 5.20; C19 -1.78 0.47 3.70; H20 -2.50 -0.30 3.95; C21 -1.93 1.43 2.66; H22 -2.87 1.69 2.15; C23 -0.76 2.27 2.68; H24 -0.70 3.25 2.17; C25 0.09 1.82 3.73; H26 1.05 2.26 3.99; Si(s) -0.05 0.08 -0.51; Sc(s) 0.25 2.72 0.05; Sc(s) 2.59 -0.49 0.14; Sc(s) -2.66 0.61 0.05; Sc(s) -0.33 -2.61 0.14"}, "run_times": ["a search for a fragment's poses with the learned potential PET-MAD (114 atoms): 752 s on 16 vCPUs (AMD EPYC).", "relaxations with a learned potential, and not DFT (114 atoms): 32 s on one shared H100.", "rev-vdW-DF2 relaxation of a slab, 5 runs (88 to 114 atoms): 95 to 576 s each on 16 vCPUs (AMD EPYC, Intel Xeon).", "rev-vdW-DF2 single point on a slab, with a search for lower electronic states, 3 runs (88 to 114 atoms): 84 to 316 s each on 16 vCPUs (AMD EPYC, Intel Xeon).", "r²SCAN+rVV10 single point on a slab, with a search for lower electronic states, 2 runs (88 to 114 atoms): 126 to 145 s each on 16 vCPUs (AMD EPYC).", "optB88-vdW single point on a slab, with a search for lower electronic states, 2 runs (88 to 114 atoms): 48 to 64 s each on 16 vCPUs (AMD EPYC, Intel Xeon).", "RPBE single point on a slab, with a search for lower electronic states, 2 runs (88 to 114 atoms): 42 to 44 s each on 16 vCPUs (AMD EPYC, Intel Xeon).", "rev-vdW-DF2 force constants of an adsorbate by finite differences in the DFT code, 5 runs (114 atoms): 749 to 2,413 s each on 16 vCPUs (AMD EPYC, Intel Xeon)."]}